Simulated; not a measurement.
{"formula": "Ag5Hg4P8Cl5", "space_group": "C2/m", "property": "spin–orbit splittings at the band edges", "method": {"name": "r²SCAN with spin–orbit coupling", "program": "dft", "known_error": "In our tests on 11 semiconductors with no atom heavier than tellurium, r²SCAN's split-off energies were typically 5% under the measured ones (in Carrier and Wei, arXiv:cond-mat/0403409), while its gaps are usually too narrow, and its spin splittings have had only one test against measurement (Sakano et al., arXiv:1205.3005)."}, "notes": ["The bands, and so the gap, were made self-consistent with spin–orbit coupling, with no atom moved.", "The crystal has an inversion, which with time reversal keeps every level twofold, so no band's spins are split.", "Coordinates of k are in the reciprocal axes of the conventional cell.", "The remaining notes are on the crystal's structure and ground state.", "r²SCAN puts Cu's and Ag's filled d levels too high, so such a compound's gap is typically 0.6 to 1.1 eV too narrow, and can close."], "values": {"r²SCAN_gap_without_the_coupling_eV": 1.38, "r²SCAN_gap_with_the_coupling_eV": 1.37, "valence_top_at": "zone-boundary point k = (1, 0, −0.5)", "conduction_bottom_at": "near k = (0.75, 0, −0.38)", "valence_spin_splitting_meV": 0, "valence_spin_splitting_coefficient_α_eV_Å": 0, "conduction_spin_splitting_meV": 0, "conduction_spin_splitting_coefficient_α_eV_Å": 0}, "structure": {"cell": {"a": 14.527, "b": 11.011, "c": 6.302, "beta": 104.12}, "sites": [["Ag", "2a", 0, 0, 0], ["Ag", "4g", 0, 0.3553, 0], ["Ag", "4i", 0.2938, 0, 0.0547], ["Hg", "8j", 0.1542, 0.1716, 0.5321], ["P", "4i", 0.2595, 0, 0.6583], ["P", "4i", 0.3577, 0, 0.445], ["P", "8j", 0.0526, 0.3477, 0.4006], ["Cl", "2c", 0, 0, 0.5], ["Cl", "8j", 0.1395, 0.1656, 0.0239]], "relaxed_in": "r²SCAN", "starting_structure": "a calculated one from the Materials Project"}, "ground_state": {"method": "r²SCAN", "program": "dft", "energy_above_hull_meV_per_atom": 0, "magnetic_order": "none"}, "notes_on_the_results": {"notes": ["Without the coupling, neither edge is a threefold level that lies clear of the other bands, so no split-off energy is given."]}, "run_times": {"this_property": ["r²SCAN+SOC single point with band energies (22 atoms, 24 k-points, with a search for the band edges over many further k-points): 34 s on 16 vCPUs (AMD EPYC)."]}}